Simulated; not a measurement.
{"material": "amorphous Al₅₃B₄₇ oxynitride with 15% N", "nominal_atomic_percent": {"Al": 22.13, "B": 19.62, "N": 8.74, "O": 49.51}, "how_its_cells_were_made": "The learned potential PET-MAD-S 1.6 cooled 6 melts of about 103 atoms (starting temperature 3400 to 3800 K) at 94 to 110 K/ps, with its pressure corrected to DFT's, to 45% of their starting temperature, and then to 300 K in a few ps. VASP, in r²SCAN+rVV10 without spin, then relaxed each glass's atoms and volume at 0 K. Springs kept the hot anions from pairing. So fast a quench leaves more disorder than a real glass has, and the composition may really crystallise or unmix.", "cell": "Number 3 of 6. One cell's values scatter about the glass's.", "atoms_in_the_cell": {"Al": 22, "B": 21, "N": 9, "O": 51}, "structure": {"method": "A learned potential's quench, last relaxed in r²SCAN+rVV10 by our DFT code.", "cubic_cell_side_angstrom": 10.498, "positions_angstrom": {"Al": [[7.82, 9.47, 4.88], [0.71, 2.19, 5.59], [1.64, 7.06, 4.94], [4.19, 6.71, 8.6], [8.61, 8.36, 2.21], [7.82, 9.37, 9.8], [0.57, 3.03, 8.61], [4.48, 1.28, 2.35], [3.19, 5.42, 6.35], [1.2, 7.22, 2.07], [0.13, 4.8, 4.24], [8.57, 4.05, 6.82], [6.65, 5.84, 2.87], [3.2, 8.81, 6.88], [8.31, 6.57, 4.94], [4.01, 5.92, 1.49], [9.42, 0.8, 2.99], [8.2, 3.04, 10.0], [1.93, 5.58, 9.91], [2.45, 9.94, 4.44], [1.67, 9.87, 9.35], [0.61, 4.21, 1.15]], "B": [[2.01, 0.79, 7.01], [8.66, 7.04, 8.08], [2.89, 3.29, 1.77], [4.65, 4.33, 8.24], [6.42, 2.78, 8.11], [4.2, 5.37, 4.26], [6.79, 0.75, 6.7], [6.0, 8.03, 1.03], [5.15, 9.14, 9.6], [6.11, 4.66, 5.43], [5.3, 9.8, 5.37], [0.55, 7.54, 8.44], [3.44, 8.46, 0.83], [0.65, 9.49, 2.37], [10.5, 5.51, 6.75], [8.95, 1.42, 5.66], [9.97, 0.9, 9.81], [8.8, 4.21, 1.91], [6.89, 5.15, 8.35], [1.77, 1.15, 2.39], [7.13, 1.71, 1.62]], "N": [[0.53, 0.4, 2.27], [4.67, 4.68, 5.39], [7.89, 0.54, 5.82], [2.95, 0.64, 3.01], [9.47, 5.3, 5.62], [5.54, 5.45, 8.46], [4.85, 8.73, 0.51], [7.43, 3.8, 8.51], [2.54, 10.29, 7.81]], "O": [[9.25, 4.01, 0.59], [5.07, 3.03, 8.14], [0.82, 6.02, 0.8], [6.24, 9.85, 9.31], [8.26, 7.98, 8.9], [1.71, 2.52, 1.85], [9.01, 0.04, 10.19], [3.96, 9.47, 5.32], [1.21, 3.55, 4.71], [9.59, 2.18, 9.28], [9.98, 4.25, 2.67], [9.9, 1.24, 4.64], [10.02, 6.86, 7.68], [4.39, 8.5, 8.65], [3.07, 7.43, 1.76], [1.57, 8.84, 3.16], [2.45, 9.14, 0.26], [1.87, 0.77, 5.59], [8.35, 1.89, 2.24], [6.98, 2.2, 0.37], [3.62, 7.06, 6.93], [6.15, 1.0, 2.28], [4.12, 2.8, 1.63], [2.61, 4.62, 1.74], [1.79, 8.6, 5.65], [6.14, 9.28, 4.48], [9.39, 2.48, 6.4], [1.36, 2.04, 7.36], [3.32, 4.67, 7.98], [0.81, 0.81, 9.85], [10.33, 4.41, 7.69], [6.75, 5.72, 4.69], [1.3, 3.91, 9.96], [7.55, 4.5, 2.23], [5.6, 0.11, 6.45], [7.88, 5.95, 7.73], [1.31, 5.82, 6.24], [3.64, 6.01, 10.23], [6.93, 1.57, 7.79], [10.34, 8.48, 1.73], [8.12, 6.97, 3.13], [8.43, 8.09, 5.69], [3.08, 6.14, 4.49], [1.64, 6.78, 8.72], [6.95, 3.81, 6.04], [8.61, 9.74, 3.29], [0.67, 6.42, 3.6], [4.82, 5.35, 3.01], [0.39, 8.79, 8.81], [5.83, 6.76, 1.49], [7.34, 8.55, 0.94]]}}, "density": {"method": "The volume that VASP's r²SCAN+rVV10 gave after the learned potential's quench.", "known_error": "It was 4% from the measured density (root mean square) in 45 oxide glasses and dense films.", "g_per_cm3": 2.53}, "thermal_conductivity": {"method": "Calculated by the harmonic theory of Allen and Feldman, in r²SCAN+rVV10 without spin, by our plane-wave PAW DFT code. That relaxed the cell's atoms again at its volume, to 0.003 eV/Å, and found its force constants by perturbation theory, at 500 eV and Γ. They were interpolated to 4×4×4 wavevectors, with the long-ranged forces of the Born charges. A mode's diffusivity sums its couplings to the others by the heat flux, and we gave that sum's delta function a Gaussian's standard deviation of 1.8 meV, which is four spacings of the lower half of the modes. The modes have Bose–Einstein statistics, and the structure is frozen at every temperature. Anharmonicity, the long free paths of sound waves, any electrons' heat and a film's interfaces are left out.", "known_error": "It usually reads low, and it failed its check on films. For about 55 bulk oxide glasses at room temperature, it gave a median 0.8 of the measured value, and 0.65 to 1.1 for eight in ten. About a quarter of those were measured as diffusivities, which we multiplied by our own heat capacities. For 19 oxide and nitride films the median was 0.8 too, but that range was 0.5 to 1.6, and it predicted the changes between one laboratory's films no better than assuming none. In–Zn and In–Ga–Zn oxides read 0.45 to 0.75, and no oxide of Hf or Zr could be checked. Other temperatures are nearly unchecked, and the cold values can be much lower still, as Si₃N₄'s was at 100 K.", "at_300_k_w_per_m_k": 0.95, "along_x_y_and_z_at_300_k_w_per_m_k": [1.08, 0.934, 0.834], "by_temperature_w_per_m_k": {"100 K": 0.405, "150 K": 0.604, "200 K": 0.754, "250 K": 0.866, "300 K": 0.95, "400 K": 1.06, "500 K": 1.14, "600 K": 1.18}}, "dielectric_response": {"method": "Perturbation theory in r²SCAN+rVV10 by our DFT code, on a shifted 2×2×2 mesh, with the ions' part from the harmonic modes at Γ. One soft mode can dominate that part in a cell.", "known_error": "These weren't themselves checked against measurements. In 356 oxide cells both constants were a median 2% above those of a method in VASP, whose static constant erred by about 25% against measured oxides. That one was 1.6 to 1.8 times too high for five of nine films with much La or Zr, and only 0.4 to 0.6 of the four highest measured constants, those of Nb₂O₅, SrTa₂O₆, LaLuO₃ and a bismuth borate.", "electronic_dielectric_constant": 2.66, "static_dielectric_constant": 6.34, "mean_born_charges_e": {"Al": 2.77, "B": 2.11, "N": -1.92, "O": -1.73}}, "run_times": ["r²SCAN+rVV10 relaxation, perturbation theory with a field and Allen–Feldman sums in our DFT code (103 atoms): 365 s on 16 vCPUs (AMD EPYC)."]}